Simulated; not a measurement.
{"series": "Exchange of NEt2 in Nb(NtBu)(NEt2)3 with a co-reactant, in the gas", "what_changes": "the co-reactant", "about": "These values are gathered from the members' own records, and the series may have further members that aren't given here. A pair of members is compared in the methods that have both. The methods disagree on it if two put it in opposite orders, each by more than any stated margin, and it's otherwise too close to tell if one is within that margin. Signs are counted likewise. A percentage is null where the mean size is within the margin. Agreement between methods doesn't show that they're right.", "quantities": [{"quantity": "the reaction's enthalpy at 298 K, in kJ/mol", "methods_and_checks": ["Single points, in Gaussian bases, on PBE0-D3(BJ) structures, with shared vibrational and spin–orbit terms. CCSD(T) is in a triple-zeta basis, with MP2's correction to quadruple zeta. A member may never have been made. The check that follows covers only the members that are marked as within it. On 30 measured exchange enthalpies (nearly all the mean, per ligand, of replacing all of a centre's halides, methyls or hydrides with HF or water), ωB97M-V is off by a mean of 5 kJ/mol (11%), and passes the marks that were set beforehand."], "members": [{"member": "H2, which leaves H on the centre and gives H–NEt2", "ωB97M-V": 71.8, "PBE0-D3(BJ)": 73.4, "r²SCAN-D4": 78.3, "ωB97M(2)": 76.1}, {"member": "SiH4, which leaves H on the centre and gives SiH3–NEt2", "ωB97M-V": 44.8, "PBE0-D3(BJ)": 50.4, "r²SCAN-D4": 51.4, "ωB97M(2)": 49.7}, {"member": "HF, which leaves F on the centre and gives H–NEt2", "ωB97M-V": -98.8, "PBE0-D3(BJ)": -94.4, "r²SCAN-D4": -105.2, "ωB97M(2)": -94.6}, {"member": "NH3, which leaves NH2 on the centre and gives H–NEt2", "ωB97M-V": 6.8, "PBE0-D3(BJ)": 8.5, "r²SCAN-D4": 6.7, "ωB97M(2)": 11.3}, {"member": "H2O, which leaves OH on the centre and gives H–NEt2", "ωB97M-V": -51.4, "PBE0-D3(BJ)": -46.8, "r²SCAN-D4": -53.8, "ωB97M(2)": -47.1}], "agreement": {"margin": 4.0, "all methods": {"on_each_member's_sign": {"agree": 5, "disagree": 0}, "on_each_pair's_order": {"agree": 10, "disagree": 0}}, "PBE0-D3(BJ) against ωB97M-V": {"on_each_member's_sign": {"agree": 5, "disagree": 0}, "on_each_pair's_order": {"agree": 10, "disagree": 0}, "mean_difference": 3.58, "mean_absolute_difference_as_percent_of_the_mean_size": 6.5, "mean_absolute_difference_in_changes_between_members_as_percent_of_their_mean_size": 2.5}, "r²SCAN-D4 against ωB97M-V": {"on_each_member's_sign": {"agree": 5, "disagree": 0}, "on_each_pair's_order": {"agree": 10, "disagree": 0}, "mean_difference": 0.84, "mean_absolute_difference_as_percent_of_the_mean_size": 8.0, "mean_absolute_difference_in_changes_between_members_as_percent_of_their_mean_size": 8.0}, "ωB97M(2) against ωB97M-V": {"on_each_member's_sign": {"agree": 5, "disagree": 0}, "on_each_pair's_order": {"agree": 10, "disagree": 0}, "mean_difference": 4.44, "mean_absolute_difference_as_percent_of_the_mean_size": 8.1, "mean_absolute_difference_in_changes_between_members_as_percent_of_their_mean_size": 0.4}}}, {"quantity": "the saddle point's enthalpy over the separate reactants at 298 K, in kJ/mol", "methods_and_checks": ["Single points, in Gaussian bases, on PBE0-D3(BJ) structures, with shared vibrational and spin–orbit terms. CCSD(T) is in a triple-zeta basis, with MP2's correction to quadruple zeta. A member may never have been made. The check that follows covers only the members that are marked as within it. A check on 9 measured activation energies (of β-hydride elimination from alkyls of B, Al and Ga, and of the decay of SiH4, Si2H6 and GeH4) missed its marks, as only 5 gave a saddle in PBE0. With ωB97M-V added for such saddles, 9 of the same cases give one, and ωB97M-V is off by a mean of 10 kJ/mol (6.3%), and most on Si2H6, whose saddle lies under its products. Its changes between like molecules are 83% off, and too few are clear for a verdict. Any complex of the two reactants isn't calculated here. Where a Lewis acid meets a base such as NH3 or H2O, the barrier from their complex can be higher by 100 kJ/mol or more."], "members": [{"member": "H2, which leaves H on the centre and gives H–NEt2", "ωB97M-V": 114.1, "PBE0-D3(BJ)": 101.4, "r²SCAN-D4": 100.8, "ωB97M(2)": 114.1}, {"member": "SiH4, which leaves H on the centre and gives SiH3–NEt2", "note": "PBE0-D3(BJ) gave no saddle here that could be followed down to both sides, so for this barrier the structures and vibrations of the saddle and the reactants are ωB97M-V's. ", "ωB97M-V": 49.0, "PBE0-D3(BJ)": 41.6, "r²SCAN-D4": 47.6, "ωB97M(2)": 48.8}, {"member": "HF, which leaves F on the centre and gives H–NEt2", "note": "The saddle lies below the separate reactants, which first bind to each other.", "ωB97M-V": -38.8, "PBE0-D3(BJ)": -40.1, "r²SCAN-D4": -51.2, "ωB97M(2)": -38.4}, {"member": "NH3, which leaves NH2 on the centre and gives H–NEt2", "ωB97M-V": 32.5, "PBE0-D3(BJ)": 28.0, "r²SCAN-D4": 24.8, "ωB97M(2)": 31.5}, {"member": "H2O, which leaves OH on the centre and gives H–NEt2", "note": "The saddle lies below the separate reactants, which first bind to each other.", "ωB97M-V": -8.6, "PBE0-D3(BJ)": -8.6, "r²SCAN-D4": -17.2, "ωB97M(2)": -8.7}], "agreement": {"margin": 4.0, "all methods": {"on_each_member's_sign": {"agree": 5, "disagree": 0}, "on_each_pair's_order": {"agree": 10, "disagree": 0}}, "PBE0-D3(BJ) against ωB97M-V": {"on_each_member's_sign": {"agree": 5, "disagree": 0}, "on_each_pair's_order": {"agree": 10, "disagree": 0}, "mean_difference": -5.18, "mean_absolute_difference_as_percent_of_the_mean_size": 10.7, "mean_absolute_difference_in_changes_between_members_as_percent_of_their_mean_size": 8.7}, "r²SCAN-D4 against ωB97M-V": {"on_each_member's_sign": {"agree": 5, "disagree": 0}, "on_each_pair's_order": {"agree": 10, "disagree": 0}, "mean_difference": -8.68, "mean_absolute_difference_as_percent_of_the_mean_size": 17.9, "mean_absolute_difference_in_changes_between_members_as_percent_of_their_mean_size": 7.8}, "ωB97M(2) against ωB97M-V": {"on_each_member's_sign": {"agree": 5, "disagree": 0}, "on_each_pair's_order": {"agree": 10, "disagree": 0}, "mean_difference": -0.18, "mean_absolute_difference_as_percent_of_the_mean_size": 0.7, "mean_absolute_difference_in_changes_between_members_as_percent_of_their_mean_size": 0.8}}}]}